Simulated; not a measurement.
{"formula": "KPtPS4", "space_group": "I4/mcm", "property": "Bader charges", "method": {"name": "r²SCAN+rVV10, with Bader's analysis of the density", "program": "our DFT code", "known_error": "In our tests on over 100 crystals, our DFT code's and VASP's mean charges of an element differed by 0.01 e in the median, and by about 0.3 e at most, in perchlorates, where our DFT code's match a calculation with all the electrons."}, "notes": ["A Bader charge is not an oxidation state: in a salt it's usually smaller, and in an alloy it also counts how the atoms share the space.", "Our own script averages the atoms' charges, and gives any maximum of the density on a bond between two like atoms of a non-metal or metalloid to those atoms.", "The values leave out spin–orbit coupling.", "The remaining notes are on the crystal's structure and ground state.", "The gap in r²SCAN+rVV10 is typically 20 to 30% too narrow, by our tests."], "values": {"mean_charges_e": {"K": 0.84, "Pt": 0.28, "P": 1.41, "S": -0.63}, "mean_basin_volumes_Å3": {"K": 20.6, "Pt": 26.3, "P": 10.9, "S": 29.2}}, "structure": {"cell": {"a": 7.72, "c": 12.427}, "sites": [["K", "4a", 0, 0, 0.25], ["Pt", "4d", 0, 0.5, 0], ["P", "4b", 0, 0.5, 0.25], ["S", "16l", 0.1414, 0.6414, 0.14]], "relaxed_in": "r²SCAN+rVV10", "starting_structure": "a calculated one, made by putting other elements into a structure from the Materials Project or the Crystallography Open Database and relaxing it with the learned potential PET-OMat"}, "ground_state": {"method": "r²SCAN+rVV10", "program": "our DFT code", "energy_above_hull_meV_per_atom": 29, "magnetic_order": "none"}, "notes_on_the_results": {"notes": ["The basins leave out 6% of the cell, where the density is under 0.001 electrons per bohr³."]}, "run_times": {"this_property": ["Our DFT code, r²SCAN+rVV10 single point with Bader charges (14 atoms, 5×5×5 k-mesh): 39 s on 4 vCPUs (Intel Xeon)."]}}